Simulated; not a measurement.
{"formula": "Ca2CrNbO6", "space_group": "I4/m", "property": "band gap and magnetic moments under pressure", "method": {"name": "r²SCAN+U (U = 1 eV on Cr), from cells of slightly less and more volume with the shape and atoms relaxed, at 0 K", "program": "dft", "known_error": "In our tests of r²SCAN on nine mostly stiff crystals without moments, the gap's dE/d ln V was on average 1.0 eV from the measured one and its dE/dP 7 meV per GPa, though a soft crystal's error per GPa can be many times that, and those tests say nothing of a magnet's slopes."}, "notes": ["The remaining notes are on the crystal's structure and ground state.", "In our tests on oxides, the gap in r²SCAN with a U missed measured ones by 0.5 eV on average, and was about as often too wide as too narrow.", "r²SCAN+U can choose the wrong magnetic order, or give one to a crystal that really has none."], "caution": "Some of these results are doubtful; see the notes after them.", "values": {"gap_slope_with_pressure_meV_per_GPa": -5.0, "gap_slope_with_log_volume_eV": 0.89, "least_direct_gap_slope_with_log_volume_eV": -0.24, "log_moment_slope_with_log_volume": 0.19, "hydrostatic_bulk_modulus_GPa": 180}, "structure": {"cell": {"a": 5.422, "c": 7.849}, "sites": [["Ca", "4d", 0, 0.5, 0.25], ["Cr", "2a", 0, 0, 0], ["Nb", "2b", 0, 0, 0.5], ["O", "4e", 0, 0, 0.2493], ["O", "8h", 0.1882, 0.3115, 0]], "relaxed_in": "r²SCAN+U (U = 1 eV on Cr)", "starting_structure": "a calculated one from the Open Quantum Materials Database"}, "ground_state": {"method": "r²SCAN+U", "program": "dft", "energy_above_hull_meV_per_atom": 27, "band_gap_eV": 2.32, "magnetic_order": "antiferromagnetic"}, "notes_on_the_results": {"notes": ["With 2% less and more volume (steps of 0.02 in ln V), and the shape and atoms relaxed, in the same magnetic order, the pressure changes by +3.74 and −3.44 GPa, which is a bulk modulus of 180 GPa. Each 1% of volume changes a by 0.38% and c by 0.24%.", "The r²SCAN+U gap changes by −21 meV when squeezed and by +15 meV when stretched, so dE/d ln V is 0.89 eV and dE/dP is −5.0 meV per GPa.", "The least direct gap changes by +3 meV when squeezed and by −7 meV when stretched, so its dE/d ln V is −0.24 eV and its dE/dP is 1.3 meV per GPa. The two sides differ, so that slope is rough.", "The integral of the spin density's size, which is 0.31 μB per atom, changes by −0.39% when squeezed and by +0.39% when stretched, so d ln m/d ln V is 0.19.", "A small strain leads to a lower energy, so the structure may be unstable, and these results are for it with its symmetry kept.", "A slope of under 1 eV in the volume is within the method's error, so even its sign is unsure.", "The remaining notes are on the crystal's structure and ground state.", "The crystal lies 27 meV per atom above another structure of this formula, one from our own calculations in space group P2_1/c."]}, "run_times": {"this_property": ["r²SCAN+U relaxation in a fixed cell, 5 runs (20 atoms, 200 k-points, spin-polarised): from 15 s (1 step) to 31 s (4 steps) on 16 vCPUs (AMD EPYC), summing to 1.9 min.", "r²SCAN+U single point with band energies, 3 runs (20 atoms, 200 k-points, spin-polarised): from 12 s (bands at 33 k-points) to 13 s (bands at 30 k-points) on 16 vCPUs (AMD EPYC), summing to 38 s.", "Together these used 40 vCPU-minutes."]}}